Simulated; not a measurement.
{"formula": "Sr2UNpS6", "space_group": "P2_1/c", "property": "Bader charges", "method": {"name": "r²SCAN+rVV10, with Bader's analysis of the density", "program": "our DFT code", "known_error": "In our tests on over 100 crystals, our DFT code's and VASP's mean charges of an element differed by 0.01 e in the median, and by about 0.3 e at most, in perchlorates, where our DFT code's match a calculation with all the electrons."}, "notes": ["A Bader charge is not an oxidation state: in a salt it's usually smaller, and in an alloy it also counts how the atoms share the space.", "Our own script averages the atoms' charges, and gives any maximum of the density on a bond between two like atoms of a non-metal or metalloid to those atoms.", "The values leave out spin–orbit coupling.", "The remaining notes are on the crystal's structure and ground state.", "A partly filled 5f shell has several states in r²SCAN, and a calculation can end in one that is up to 0.1 eV per atom above the lowest, with another gap and another ranking of the magnetic orders.", "The ground state's moments on uranium and neptunium are the spins alone, without the orbital moments that spin–orbit coupling brings. The real moments on uranium and neptunium, and their order, may be quite different, or they may vanish.", "r²SCAN puts the filled 5f levels of uranium and neptunium too high and the empty ones too low, so the real gap may be much wider than r²SCAN's.", "r²SCAN+rVV10 can choose the wrong magnetic order, or give one to a crystal that really has none."], "structure": {"cell": {"a": 6.912, "b": 7.464, "c": 12.26, "beta": 124.25}, "sites": [["Sr", "4e", 0.2216, 0.0819, 0.7493], ["U", "2a", 0, 0, 0], ["Np", "2d", 0.5, 0, 0.5], ["S", "4e", 0.1259, 0.1927, 0.4389], ["S", "4e", 0.2516, 0.6934, 0.4381], ["S", "4e", 0.3689, 0.0404, 0.25]], "relaxed_in": "r²SCAN+rVV10", "starting_structure": "a calculated one from the Alexandria database"}, "values": {"mean_charges_e": {"Sr": 1.57, "U": 2.13, "Np": 2.04, "S": -1.22}, "mean_basin_volumes_Å3": {"Sr": 19.3, "U": 19.3, "Np": 19.0, "S": 30.8}}, "ground_state": {"method": "r²SCAN+rVV10", "program": "our DFT code", "energy_above_hull_meV_per_atom": 39, "magnetic_order": "ferromagnetic"}, "run_times": {"this_property": ["Our DFT code, r²SCAN+rVV10 single point with Bader charges (20 atoms, 72 k-points, spin-polarised): 11 min on 16 vCPUs (Intel Xeon)."]}}